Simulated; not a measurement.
{"formula": "K2Os3O5Cl7", "space_group": "C2/c", "property": "relaxed structure and formation energy", "method": {"name": "r²SCAN", "program": "dft", "known_error": "On oxides and halides in our tests, it missed measured formation enthalpies by 0.07 eV per atom and volumes by 1% on average. Its competing phases and elements may have used any of our builds. Put on one zero, their energies agreed within 0.13 meV per atom in nine of ten, but about one magnetic run in fifty ended in another state."}, "notes": ["A learned potential took the relaxation's first steps, and DFT finished it. No distortion of lower symmetry was looked for, except any that an order of spins or orbitals brings, so the crystal may be unstable against one.", "The hull is built from a list of measured and predicted phases of these elements, in the same method. Most of those were relaxed by a learned potential and then loosely by DFT, which in a few left the potential's cell as it was.", "In our tests the cohesive energies of 22 transition metals missed by 0.4 eV per atom on average, and a compound carries its elements' errors in proportion.", "A label such as Os1 counts that element's sites, in the structure's order.", "The formation energy is relative to bcc K, hcp Os, O₂ molecules and Cl₂ molecules.", "Our list of phases has no other structure of this formula, so none was compared.", "Without a U, r²SCAN can turn an insulating oxide or halide with moments into a metal.", "r²SCAN can give a metal moments that are too large, or that the real one lacks, and can choose the wrong order."], "caution": "Some of these results are doubtful; see the notes after them.", "structure": {"cell": {"a": 16.619, "b": 8.496, "c": 10.487, "beta": 109.09}, "sites": [["K", "8f", 0.2223, 0.0331, 0.3629], ["Os", "4e", 0, 0.4416, 0.25], ["Os", "8f", 0.0014, 0.2104, 0.9569], ["O", "4a", 0, 0, 0], ["O", "8f", 0.0003, 0.2924, 0.12], ["O", "8f", 0.0006, 0.403, 0.8764], ["Cl", "4e", 0, 0.919, 0.25], ["Cl", "8f", 0.1499, 0.2023, 0.6234], ["Cl", "8f", 0.1524, 0.208, 0.0335], ["Cl", "8f", 0.1519, 0.436, 0.327]], "relaxed_in": "r²SCAN", "before_relaxation": {"source": "a guess, made by putting other elements into another crystal's structure, and relaxing or resizing it with learned potentials", "space_group": "C2/c", "cell": {"a": 16.729, "b": 8.466, "c": 10.553, "beta": 110.18}, "sites": [["K", "8f", 0.2182, 0.0338, 0.3641], ["Os", "4e", 0, 0.4408, 0.25], ["Os", "8f", 0.0014, 0.2116, 0.9585], ["O", "4a", 0, 0, 0], ["O", "8f", 0.0003, 0.2888, 0.1227], ["O", "8f", 0.001, 0.4028, 0.8761], ["Cl", "4e", 0, 0.9166, 0.25], ["Cl", "8f", 0.1497, 0.2056, 0.6248], ["Cl", "8f", 0.1524, 0.2086, 0.0402], ["Cl", "8f", 0.1517, 0.439, 0.3299]]}}, "values": {"formation_energy_eV_per_atom": -1.242, "energy_above_hull_meV_per_atom": 0, "cohesive_energy_eV_per_atom": 4.14, "band_gap_eV": 0.0, "states_at_fermi_level_per_eV_per_atom": 0.09, "unenhanced_sommerfeld_coefficient_mJ_per_K2_per_mol_of_atoms": 0.22, "density_g_per_cm3": 4.64, "volume_Å3_per_atom": 20.58, "magnetic_order": "antiferromagnetic", "kind_of_order_is_decided_in_this_method": null, "net_moment_μB_per_formula_unit": 0.0, "formation_energy_with_spin_orbit_eV_per_atom": -1.248, "band_gap_with_spin_orbit_eV": 0.0, "states_at_fermi_level_with_spin_orbit_per_eV_per_atom": null, "dimensions_of_bonding": 3, "is_polar": false, "nearest_neighbours_Å": {"Os–O": 1.84, "Os–Cl": 2.37, "K–Cl": 3.06}, "neighbours": {"K": "10 Cl at 3.06 to 3.62 Å", "Os1": "4 O (2 at 1.86 and 2 at 1.87 Å) and 2 Cl at 2.39 Å [OsO₄Cl₂ octahedron, angles 88 to 94°]", "Os2": "3 O (1 at 1.84 and 2 at 1.85 Å) and 3 Cl (1 at 2.37, 1 at 2.38 and 1 at 2.43 Å) [OsO₃Cl₃ octahedron, angles 77 to 98°]", "O1, O2 and O3": "2 Os at 1.84 to 1.87 Å (159 to 180° apart)", "Cl1": "2 Os at 2.43 Å (126° apart) and 2 K at 3.62 Å", "Cl2": "1 Os at 2.38 Å and 3 K (1 at 3.06, 1 at 3.13 and 1 at 3.62 Å)", "Cl3 and Cl4": "1 Os at 2.37 to 2.39 Å and 3 K at 3.18 to 3.60 Å"}, "shortest_distances_of_other_pairs_Å": {"Os–Os": 3.65}, "lowest_mixture_of_other_formulas": [{"formula": "KOsOCl4", "space_group": "C2/m", "share_of_atoms": 0.549, "formation_energy_eV_per_atom": -1.234, "structure_is_from": "OQMD"}, {"formula": "Os2O5", "space_group": "C2/c", "share_of_atoms": 0.252, "formation_energy_eV_per_atom": -1.088, "structure_is_from": "OQMD"}, {"formula": "K4Os2OCl10", "space_group": "I4/mmm", "share_of_atoms": 0.167, "formation_energy_eV_per_atom": -1.512, "structure_is_by_analogy": true}, {"formula": "OsO4", "space_group": "C2/c", "share_of_atoms": 0.033, "formation_energy_eV_per_atom": -1.023, "structure_is_from": "the Materials Project"}], "energy_above_that_mixture_meV_per_atom": -5}, "notes_on_the_results": {"notes": ["The values with spin–orbit coupling rest on a further run, with no atom moved and the spins started along c. All the others leave it out. The states vary steeply with energy near the Fermi level, so their average can be far from the density at that level itself.", "The states at the Fermi level are averaged over about 0.1 eV. Its bands overlap so little that this average may be what gives it most of them, so they and the Sommerfeld coefficient are only rough.", "Through its 4 O and 2 Cl, Os1 shares corners with 4 Os (Os–O–Os 159 to 162°). Through its 3 O and 3 Cl, Os2 shares corners with 4 Os (Os–O/Cl–Os 126 to 180°). That count leaves out K.", "The relaxed crystal is itself among the listed phases, one built by analogy with a form of K₂Nb₃O₅Cl₇.", "It has no gap, as the valence and conduction bands overlap, by at least 0.06 eV.", "With spin–orbit coupling it has no gap, as the valence and conduction bands overlap by at least 0.06 eV. Without it there is none, as they overlap by at least 0.06 eV. The two overlaps come from different k-points, so a change in them needn't all be the coupling's."]}, "run_times": {"relaxation_and_ground_state": ["The learned potential PET-MAD, first guess at the structure, which DFT may not use (34 atoms): 10 s on 4 vCPUs (AMD EPYC).", "r²SCAN single point, 24 runs: from 20 s (34 atoms, 36 k-points, spin-polarised, light settings) to 3.4 min (34 atoms, 30 k-points, spin-polarised, light settings) on 16 vCPUs (Intel Xeon), summing to 21 min.", "r²SCAN relaxation, 2 runs (34 atoms, spin-polarised): 50 s (30 k-points, 4 steps) and 74 s (60 k-points, 6 steps) on 16 vCPUs (Intel Xeon).", "r²SCAN single point with band energies, 3 runs (34 atoms, 60 k-points, spin-polarised): from 2.9 min (bands at 157 k-points) to 4.0 min (bands at 136 k-points) on 16 vCPUs (Intel Xeon), summing to 9.9 min.", "r²SCAN single point with density of states (34 atoms, 30 k-points, 240-point k-mesh for the density of states, spin-polarised): 3.3 min on 16 vCPUs (Intel Xeon).", "r²SCAN+SOC single point with density of states (34 atoms, 30 k-points, 240-point k-mesh for the density of states): 26 min on 16 vCPUs (Intel Xeon).", "r²SCAN+SOC single point with band energies (34 atoms, 30 k-points, bands at 23 k-points): 93 s on 16 vCPUs (Intel Xeon).", "Together these used 17 vCPU-hours."]}}